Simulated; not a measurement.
{"material": "amorphous SiO₂/largely crystalline HfO₂ with an oxide layer of 75% Ta and 25% Be", "family": "dipole layers between amorphous silica and largely crystalline hafnia", "design": {"dopant": "Ta", "codopant": "Be", "share": 25}, "added_cations_1e14_per_cm2": {"Be": 1.81, "Ta": 5.44}, "method": "Learned potentials made this structure. NEP89 quenched the two films, and PET-MAD relaxed them, and then, with every mass set to 25 u, melted the middle of the stack at 5000 K, held it at 3200 K for 4.5 ps, cooled it to 1400 K in 9 ps and then to 100 K, and relaxed it. r²SCAN at 500 eV (PAW, Γ point, dipole correction) then relaxed it for up to 12 steps, towards 0.12 eV/Å. Atoms tagged 0 stayed where the potentials put them, and those tagged 2 moved as one body. The undoped stacks' and crystalline oxides' values were calculated beforehand in the DFT code, with the same PAW files. A threshold shift is the vacuum step of a blank, which is the same stack with a layer of HfO₂, less this stack's.", "check_against_measurements": "This method missed its check: for six elements, differences between mean shifts were 0.32 V off, where 0.25 was allowed and predicting no change gives 0.44. That supports a large change's direction, and not its size. The other quantities are unchecked. No measured shift was compared for Be.", "limits": "There is no silicon channel, gate metal or fixed charge, and the layer was put at the interface by hand. The potentials have no explicit long-range electrostatics. PET-MAD's energies favour large dipoles more than r²SCAN's do, so it probably exaggerates differences between layers. The slab's free faces can set its gap. The melt's height is fixed by an assumed volume for each oxide, which the added thickness mostly repeats.", "note": "This is one small glass. Its step scatters from glass to glass by 0.6 to 1.2 V, depending on the layer, so only the mean of many is a prediction. A state's shares are as the DFT code divides it among the atoms, and another division would give other shares.", "zero_of_the_shifts": "The blank only adds HfO₂ to HfO₂, which should shift nothing, yet its vacuum step lies 0.26 ± 0.05 V from that of the stack with no layer, for an unknown cause. So the zero of these shifts is unsure by about that much, and those from the blank were mostly more negative than the measured ones. This layer's mean shift is negative from the blank and positive from the stack with no layer, so the calculation doesn't show which way it moves a threshold.", "threshold_shift_of_all_cells_V": {"mean": -0.051, "standard_error": 0.069, "cells": 128, "mean_from_the_stack_with_no_layer": 0.214}, "r2SCAN": {"vacuum_step_hafnia_less_silica_eV": -2.348, "slab_gap_eV": 3.636, "highest_filled_state_shares": {"Si": 0.03, "O": 0.96, "Hf": 0.0, "Ta": 0.01, "Be": 0.0}, "lowest_empty_state_shares": {"Si": 0.0, "O": 0.35, "Hf": 0.17, "Ta": 0.48, "Be": 0.01}, "threshold_shift_V": 0.326, "largest_force_left_eV_per_angstrom": 0.091, "dopants": {"Be": {"effective_coordination_number": 2.93, "oxygen_bond_angstrom": 1.55, "share_of_its_oxygens_on_Si": 0.33, "share_of_its_oxygens_on_Hf": 0.5}, "Ta": {"effective_coordination_number": 4.65, "oxygen_bond_angstrom": 1.916, "share_of_its_oxygens_on_Si": 0.26, "share_of_its_oxygens_on_Hf": 0.63}}, "Si_O_Si_bridges": 43, "oxygens_on_one_Si": 10, "O_O_bonds": 0}, "structure_from_the_learned_potentials": {"cell_angstrom": [10.5, 10.5, 30.0], "elements": "Si O Si O Si O Si Si O O O Si O Si O O O Si O O O O Si O Si O O O O Si O O O O O O Si Si Si Si Si O O O O O Si O O O O O O O O O Si O O O Si Si O O O Si O Si O O Si Si O O Hf Hf O O Hf O Hf O O O O Hf Hf O Hf O Hf O O Hf O O O O O Hf O Hf O O O O Hf O O O O Hf O O Hf O O Hf Hf O O Hf O Hf Hf O Hf O O O Hf O O O Hf O O O O O O Hf Hf O O O O O Ta Ta O Ta Ta O Ta O O O O O O O O Be Ta O O O Be", "tags": "0101000011111101111111011001100100101110100001111000001000010100110100101212211221211221122211122111212111112212111122111222121212212212221212221111111111111111111111111", "positions_angstrom": [[3.743, 9.258, 7.596], [5.039, 4.137, 11.266], [0.996, 9.025, 6.754], [4.354, 1.597, 11.27], [5.669, 6.847, 7.762], [3.729, 0.395, 7.809], [1.188, 6.043, 6.435], [9.689, 3.949, 6.203], [8.159, 9.767, 12.651], [0.101, 0.312, 12.741], [9.07, 3.713, 12.6], [8.698, 0.904, 9.61], [10.205, 8.439, 11.905], [1.42, 3.784, 11.007], [6.398, 7.084, 9.187], [9.545, 6.133, 12.509], [4.688, 9.644, 12.75], [5.821, 4.106, 12.716], [0.178, 4.33, 10.122], [8.676, 1.74, 11.005], [6.945, 5.214, 13.181], [2.615, 0.442, 12.798], [3.985, 4.706, 6.556], [8.573, 1.493, 13.784], [4.228, 0.704, 12.6], [5.349, 4.508, 5.63], [6.988, 3.467, 7.464], [1.166, 2.248, 11.495], [1.151, 7.297, 10.198], [10.188, 5.199, 8.869], [9.614, 4.097, 7.831], [8.838, 9.856, 10.06], [8.946, 6.193, 9.154], [3.477, 3.138, 6.795], [1.576, 5.003, 12.074], [4.702, 2.614, 8.876], [4.762, 1.395, 15.51], [8.334, 5.122, 12.321], [4.266, 2.998, 10.39], [4.295, 1.884, 7.492], [8.232, 2.354, 12.445], [2.595, 9.152, 6.446], [4.532, 5.652, 7.806], [8.241, 4.316, 5.498], [0.747, 9.041, 8.365], [2.782, 3.601, 10.158], [8.77, 8.935, 11.4], [7.605, 5.13, 10.848], [7.804, 7.698, 11.11], [8.18, 1.117, 6.46], [0.695, 7.567, 6.088], [9.844, 1.242, 8.469], [0.072, 10.287, 6.266], [0.232, 5.026, 5.617], [1.546, 10.148, 10.538], [2.716, 5.594, 6.031], [6.854, 4.629, 6.313], [5.634, 1.477, 6.679], [7.288, 1.22, 8.871], [4.756, 4.245, 13.916], [9.772, 1.103, 6.818], [9.25, 0.045, 13.576], [5.046, 8.304, 7.259], [3.22, 8.6, 8.989], [6.662, 2.71, 12.539], [7.648, 6.524, 10.027], [6.85, 6.189, 6.822], [1.699, 8.742, 9.643], [0.929, 5.877, 8.046], [10.278, 2.436, 6.019], [1.326, 0.66, 11.789], [7.044, 1.832, 7.374], [4.298, 8.419, 20.902], [3.103, 3.06, 22.489], [8.304, 9.995, 20.368], [1.855, 6.551, 24.076], [5.958, 4.806, 24.5], [1.732, 1.205, 20.524], [2.938, 10.082, 20.362], [0.708, 4.802, 24.502], [1.855, 3.054, 24.076], [9.502, 1.075, 20.698], [8.353, 3.053, 22.49], [4.102, 9.602, 18.679], [4.336, 1.359, 20.649], [9.766, 8.302, 22.971], [7.105, 3.054, 24.076], [5.167, 4.934, 17.103], [2.574, 3.07, 20.49], [0.71, 8.302, 24.496], [4.517, 8.306, 22.971], [5.632, 10.055, 22.686], [1.76, 4.931, 20.693], [5.268, 4.695, 19.032], [4.593, 6.713, 19.16], [0.71, 1.304, 24.499], [8.352, 6.557, 22.489], [0.931, 8.348, 17.033], [9.524, 9.847, 18.754], [2.944, 6.65, 20.423], [3.151, 4.807, 24.448], [8.286, 6.551, 20.401], [0.381, 6.55, 22.686], [6.476, 0.012, 19.58], [1.77, 8.391, 20.568], [9.533, 5.014, 20.772], [0.201, 1.152, 18.952], [6.977, 8.205, 20.558], [0.383, 3.054, 22.685], [3.101, 10.053, 22.488], [9.541, 8.264, 20.79], [9.768, 4.802, 22.973], [9.442, 6.673, 18.671], [1.384, 1.728, 17.151], [2.804, 9.396, 16.939], [8.924, 1.837, 17.922], [8.402, 1.307, 24.447], [1.854, 10.052, 24.073], [0.101, 8.109, 15.271], [1.603, 6.59, 18.885], [2.939, 4.841, 15.704], [9.768, 1.304, 22.972], [5.959, 1.304, 24.501], [7.103, 6.555, 24.075], [0.328, 5.05, 19.183], [3.152, 8.304, 24.446], [0.373, 8.302, 19.025], [3.151, 1.306, 24.441], [3.347, 3.523, 18.592], [8.399, 4.805, 24.444], [4.517, 4.805, 22.972], [0.79, 3.089, 19.32], [8.402, 8.305, 24.448], [8.351, 10.056, 22.49], [7.684, 6.362, 16.958], [5.631, 3.054, 22.687], [3.102, 6.554, 22.489], [5.96, 8.307, 24.498], [6.174, 2.672, 18.952], [0.379, 10.053, 22.686], [4.268, 4.692, 20.806], [4.519, 1.304, 22.97], [7.105, 10.054, 24.077], [5.631, 6.556, 22.684], [2.197, 9.281, 14.981], [0.741, 4.53, 17.206], [1.212, 7.176, 13.91], [4.1, 7.096, 14.078], [4.473, 6.233, 15.776], [2.178, 3.395, 17.069], [6.286, 6.631, 15.591], [5.588, 8.461, 19.244], [0.809, 6.821, 12.058], [7.051, 5.526, 19.206], [3.235, 8.614, 13.492], [3.753, 7.627, 16.751], [9.611, 9.758, 14.914], [9.135, 6.957, 15.854], [6.222, 1.834, 16.136], [2.517, 8.029, 11.954], [1.628, 10.058, 18.647], [3.61, 2.553, 15.752], [4.239, 0.067, 16.189], [3.708, 3.811, 14.845], [7.372, 2.626, 17.423], [6.742, 7.968, 17.889], [7.914, 4.287, 16.923], [4.862, 1.398, 13.907], [5.634, 1.315, 19.768]]}, "structure_after_r2SCAN": {"cell_angstrom": [10.5, 10.5, 30.0], "elements": "Si O Si O Si O Si Si O O O Si O Si O O O Si O O O O Si O Si O O O O Si O O O O O O Si Si Si Si Si O O O O O Si O O O O O O O O O Si O O O Si Si O O O Si O Si O O Si Si O O Hf Hf O O Hf O Hf O O O O Hf Hf O Hf O Hf O O Hf O O O O O Hf O Hf O O O O Hf O O O O Hf O O Hf O O Hf Hf O O Hf O Hf Hf O Hf O O O Hf O O O Hf O O O O O O Hf Hf O O O O O Ta Ta O Ta Ta O Ta O O O O O O O O Be Ta O O O Be", "tags": "0101000011111101111111011001100100101110100001111000001000010100110100101212211221211221122211122111212111112212111122111222121212212212221212221111111111111111111111111", "positions_angstrom": [[3.743, 9.258, 7.596], [5.083, 4.093, 11.328], [0.996, 9.025, 6.754], [4.424, 1.575, 11.3], [5.669, 6.847, 7.762], [3.729, 0.395, 7.809], [1.188, 6.043, 6.435], [9.689, 3.949, 6.203], [8.224, 9.743, 12.684], [0.19, 0.237, 12.787], [9.124, 3.703, 12.572], [8.697, 0.893, 9.604], [10.224, 8.418, 11.848], [1.432, 3.782, 11.031], [6.398, 7.084, 9.187], [9.576, 6.137, 12.524], [4.741, 9.642, 12.806], [5.894, 4.08, 12.76], [0.213, 4.333, 10.115], [8.703, 1.705, 11.015], [7.017, 5.194, 13.2], [2.672, 0.47, 12.836], [3.985, 4.706, 6.556], [8.683, 1.477, 13.79], [4.288, 0.703, 12.646], [5.349, 4.508, 5.63], [6.988, 3.467, 7.464], [1.162, 2.242, 11.529], [1.241, 7.301, 10.24], [10.188, 5.199, 8.869], [9.614, 4.097, 7.831], [8.824, 9.844, 10.056], [8.946, 6.193, 9.154], [3.477, 3.138, 6.795], [1.574, 5.004, 12.099], [4.702, 2.614, 8.876], [4.935, 1.359, 15.585], [8.384, 5.115, 12.31], [4.307, 2.978, 10.413], [4.295, 1.884, 7.492], [8.3, 2.332, 12.457], [2.595, 9.152, 6.446], [4.532, 5.652, 7.806], [8.241, 4.316, 5.498], [0.747, 9.041, 8.365], [2.819, 3.579, 10.229], [8.775, 8.924, 11.395], [7.623, 5.128, 10.853], [7.795, 7.696, 11.119], [8.18, 1.117, 6.46], [0.695, 7.567, 6.088], [9.844, 1.242, 8.469], [0.072, 10.287, 6.266], [0.232, 5.026, 5.617], [1.588, 10.148, 10.559], [2.716, 5.594, 6.031], [6.854, 4.629, 6.313], [5.634, 1.477, 6.679], [7.288, 1.22, 8.871], [4.873, 4.243, 14.004], [9.772, 1.103, 6.818], [9.324, 0.007, 13.608], [5.046, 8.304, 7.259], [3.22, 8.6, 8.989], [6.73, 2.682, 12.604], [7.647, 6.523, 10.03], [6.85, 6.189, 6.822], [1.71, 8.753, 9.64], [0.929, 5.877, 8.046], [10.278, 2.436, 6.019], [1.378, 0.658, 11.818], [7.044, 1.832, 7.374], [4.557, 8.48, 21.076], [3.354, 3.108, 22.673], [8.547, 10.037, 20.554], [2.105, 6.6, 24.26], [6.208, 4.854, 24.683], [1.977, 1.23, 20.694], [3.186, 10.125, 20.518], [0.958, 4.851, 24.686], [2.106, 3.102, 24.259], [9.732, 1.115, 20.888], [8.603, 3.101, 22.674], [4.334, 9.622, 18.809], [4.59, 1.392, 20.824], [10.017, 8.35, 23.155], [7.355, 3.102, 24.26], [5.331, 5.013, 17.28], [2.781, 3.113, 20.685], [0.961, 8.351, 24.68], [4.768, 8.354, 23.155], [5.882, 10.104, 22.87], [1.998, 4.984, 20.89], [5.5, 4.726, 19.196], [4.824, 6.751, 19.348], [0.96, 1.352, 24.682], [8.602, 6.605, 22.673], [1.104, 8.385, 17.187], [9.756, 9.89, 18.949], [3.185, 6.694, 20.605], [3.401, 4.856, 24.632], [8.525, 6.589, 20.575], [0.631, 6.599, 22.87], [6.704, 0.044, 19.756], [2.019, 8.444, 20.753], [9.766, 5.069, 20.976], [0.427, 1.198, 19.126], [7.224, 8.242, 20.707], [0.633, 3.102, 22.869], [3.352, 10.102, 22.672], [9.785, 8.31, 20.978], [10.018, 4.85, 23.156], [9.679, 6.707, 18.873], [1.573, 1.801, 17.355], [3.004, 9.363, 17.066], [9.105, 1.834, 18.082], [8.652, 1.356, 24.631], [2.104, 10.101, 24.257], [0.236, 8.148, 15.419], [1.853, 6.643, 19.073], [3.133, 4.83, 15.823], [10.018, 1.353, 23.156], [6.21, 1.352, 24.685], [7.354, 6.603, 24.258], [0.566, 5.092, 19.391], [3.402, 8.352, 24.63], [0.611, 8.343, 19.203], [3.402, 1.354, 24.625], [3.543, 3.548, 18.778], [8.649, 4.854, 24.628], [4.768, 4.854, 23.156], [0.946, 3.124, 19.598], [8.653, 8.353, 24.632], [8.602, 10.104, 22.674], [7.837, 6.35, 17.101], [5.882, 3.103, 22.871], [3.353, 6.603, 22.673], [6.211, 8.355, 24.682], [6.368, 2.68, 19.059], [0.629, 10.101, 22.87], [4.511, 4.73, 20.979], [4.77, 1.352, 23.154], [7.356, 10.103, 24.261], [5.881, 6.604, 22.868], [2.327, 9.257, 15.114], [1.0, 4.572, 17.438], [1.212, 7.222, 13.973], [4.204, 7.094, 14.169], [4.67, 6.228, 15.844], [2.424, 3.436, 17.226], [6.484, 6.616, 15.68], [5.822, 8.501, 19.404], [0.845, 6.841, 12.094], [7.281, 5.55, 19.384], [3.316, 8.603, 13.577], [3.96, 7.602, 16.858], [9.675, 9.73, 14.964], [9.319, 6.958, 16.065], [6.403, 1.776, 16.21], [2.553, 8.032, 12.061], [1.868, 10.086, 18.809], [3.833, 2.544, 15.91], [4.41, 0.02, 16.253], [3.881, 3.783, 14.977], [7.548, 2.574, 17.525], [6.939, 7.972, 18.029], [8.034, 4.265, 17.078], [4.919, 1.384, 13.972], [5.86, 1.352, 19.911]]}, "run_times": ["melt and quench of 2 cells with the learned potential PET-MAD, 64 runs (169 atoms): 2,091 to 5,476 s each on 4 vCPUs (AMD EPYC, Intel Xeon).", "r²SCAN relaxation, 128 runs (169 atoms): 141 to 1,250 s each on 16 vCPUs (AMD EPYC, Intel Xeon).", "HSE06 single point, 4 runs (169 atoms): 439 to 1,078 s each on 16 vCPUs (AMD EPYC, Intel Xeon)."]}